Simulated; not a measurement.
{"formula": "Li5ScCl8", "space_group": "Cmmm", "property": "orbital make-up of the electronic states", "method": {"name": "r²SCAN, with Löwdin's projections of the states", "program": "our DFT code", "known_error": "In our tests on 61 crystals, our DFT code and VASP agreed within 0.05 eV on a centre and 1 point on a share nine times in ten, but another choice of orbitals often changes a share by 10 to 60% of itself, and typically moves a centre by 0.1 eV, or by 0.3 for an early metal's d and 0.7 for a metal's p."}, "notes": ["Our DFT code projects the states on free atoms' orbitals, made orthogonal by Löwdin's method, and our own script averages over energy, so counts and shares are approximate.", "A shell's centre is the mean energy of the middle 80% of its filled states, over all its element's atoms, and its marks are the means around their 10% and 90% points. Its count includes its share of the bonds, so a formally empty shell has one too.", "Energies are from the valence-band top, and states are counted down to −17 eV. A shell may have gaps between its marks, so its centre is a mean and needn't be a level. Weight in a distant band can pull a mark far out, and the centre too.", "The shares of the highest filled and the lowest empty state are means over any states that are degenerate with them. Those within 0.3 eV can differ, since a flatter band nearby can outweigh that state.", "The rest of the states lies in shells that aren't named, such as most elements' outer s, or in no orbital, as between the atoms. Most metals' empty p shells aren't projected on, so their neighbours' counts and shares take in part of that weight.", "The d shell of Sc is wide enough to take in part of the neighbours' states, so its weight in the filled states can be too high.", "The remaining notes are on the crystal's structure and ground state.", "The gap of a halide in r²SCAN is typically 25 to 35% too narrow, by our tests."], "values": {"filled_shells": {"Sc 3d": {"electrons_per_atom": 1.5, "centre_eV": null, "lower_mark_eV": null, "upper_mark_eV": -1.1}, "Cl 3p": {"electrons_per_atom": 5.6, "centre_eV": -1.3, "lower_mark_eV": -2.5, "upper_mark_eV": -0.3}}, "shares_within_0.3_eV_of_the_valence_band_top_percent": {"Cl 3p": 99, "the rest": 1}, "shares_within_0.3_eV_of_the_conduction_band_bottom_percent": {"Sc 3d": 88, "Cl 3p": 9, "the rest": 3}, "shares_of_the_highest_filled_state_percent": {"Cl 3p": 99, "the rest": 1}, "shares_of_the_lowest_empty_state_percent": {"Sc 3d": 89, "Cl 3p": 6, "the rest": 5}}, "structure": {"cell": {"a": 7.289, "b": 10.329, "c": 7.33}, "sites": [["Li", "2a", 0, 0, 0], ["Li", "8m", 0.25, 0.25, 0.2286], ["Sc", "2d", 0, 0, 0.5], ["Cl", "4i", 0, 0.2434, 0], ["Cl", "4j", 0, 0.2415, 0.5], ["Cl", "8o", 0.2382, 0, 0.2576]], "relaxed_in": "r²SCAN", "starting_structure": "a calculated one, made by putting other elements into a structure from the Materials Project or the Crystallography Open Database and relaxing it with the learned potential PET-OMat"}, "ground_state": {"method": "r²SCAN", "program": "our DFT code", "energy_above_hull_meV_per_atom": 3, "magnetic_order": "none"}, "notes_on_the_results": {"notes": ["Part of Sc 3d lies far down, among the s bands, which pull its lower mark down to −10.8 eV, and can pull its centre too, which comes out at −2.52 eV, so neither is given as a value."]}, "run_times": {"this_property": ["Our DFT code, r²SCAN single point with density of states (14 atoms, 100 k-points, 800-point k-mesh for the density of states): 16 s on 16 vCPUs (Intel Xeon)."]}}